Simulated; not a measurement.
{"formula": "CuAlTe2", "space_group": "I-42d", "property": "relaxed structure and ground state", "method": {"name": "PBE", "program": "dft", "in_general": "The crystal is relaxed with density functional theory in a plane-wave PAW code, using PBE, a GGA functional, with spin. DFT starts from a learned potential's guess (PET-MAD or PET-OMat) where that lies near the starting structure, and from the starting structure too where the guess goes far. A few collinear magnetic orders are tried wherever a moment survives, and the relaxation keeps the starting symmetry unless such an order lowers it. All this is at 0 K, for perfectly ordered crystals, without zero-point energy, spin–orbit coupling, a Hubbard U or long-range dispersion forces.", "caveats": ["Spin–orbit coupling, which is left out, may narrow this gap. In our tests on 257 tellurides, pooled over methods from PBE and r²SCAN to hybrids and G₀W₀, it took 0.2 eV off the gap in the median, and up to 0.6."]}, "values": {"volume_Å3_per_atom": 28.09, "density_g_per_cm3": 5.11, "formation_energy_eV_per_atom": -0.338, "band_gap_eV": 1.01, "least_direct_gap_eV": 1.01, "magnetic_order": "none"}, "structure": {"cell": {"a": 6.095, "c": 12.097}, "sites": [["Cu", "4a", 0, 0, 0], ["Al", "4b", 0, 0, 0.5], ["Te", "8d", 0.2413, 0.25, 0.125]], "relaxed_in": "PBE", "starting_structure": "a calculated one from the Materials Project", "before_relaxation": {"space_group": "I-42d", "cell": {"a": 6.035, "c": 12.012}, "sites": [["Cu", "4a", 0, 0, 0], ["Al", "4b", 0, 0, 0.5], ["Te", "8d", 0.2416, 0.25, 0.125]]}}, "measured": ["Measured at an unlisted temperature: a = 5.976 Å and c = 11.804 Å (Hahn et al., Zeitschrift für anorganische und allgemeine Chemie 271, 153, 1953; COD 1542203). The relaxed volume is 6.6% larger. Only the cell is compared, since that entry's coordinates are uncertain."], "notes_on_the_results": {"notes": ["Relaxed CuAlTe₂: space group I-42d, 8 atoms in the primitive cell, 28.09 Å³ per atom, 5.11 g/cm³", "Neighbours: Cu has 4 Te at 2.60 Å [CuTe₄ tetrahedron]. Al has 4 Te at 2.66 Å [AlTe₄ tetrahedron]. Te has 2 Cu at 2.60 Å and 2 Al at 2.66 Å.", "Formation energy: −0.338 eV per atom, from fcc Cu (space group Fm-3m), fcc Al (space group Fm-3m) and trigonal Te (space group P3_121).", "Magnetism: no moments survive from a start with parallel spins.", "Band gap (PBE): 1.01 eV, direct, at Γ. Spin–orbit coupling, which is left out, may narrow this gap. In our tests on 257 tellurides, pooled over methods from PBE and r²SCAN to hybrids and G₀W₀, it took 0.2 eV off the gap in the median, and up to 0.6."]}, "run_times": {"this_calculation": ["PBE single point, 2 runs (8 atoms): 8 s (75 k-points, spin-polarised) and 13 s (200 k-points) on 4 vCPUs (AMD EPYC).", "PBE relaxation (8 atoms, 75 k-points, 5 steps): 10 s on 4 vCPUs (AMD EPYC).", "PBE single point with band energies, 2 runs (8 atoms, 75 k-points): 7 s (bands at 13 k-points) and 11 s (bands at 49 k-points) on 4 vCPUs (AMD EPYC).", "Together these used 3.3 vCPU-minutes."]}}